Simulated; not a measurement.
{"formula": "PdP3", "space_group": "Im-3", "property": "phonon-limited electrical resistivity", "method": {"name": "Harmonic phonons and their coupling to the electrons by linear response in r²SCAN, without spin–orbit coupling, and then the Boltzmann equation, whose result our own script scales to the converged plasma energy", "program": "dft", "known_error": "In our tests it gave 0.35 to 1.6 times the measured resistivities of 37 compounds, and typically 0.85 times."}, "notes": ["The mesh of phonons stands for a supercell 14 Å wide. The electrons' smearing of 0.4 eV, with which the phonons were calculated, can hide a weak charge-density wave. For the sums over the Fermi surface, the phonons and their coupling were interpolated onto a much denser mesh.", "The wire is a square one along an edge of the cubic cell, whose walls scatter every electron diffusely. Wires in other directions may differ: in our two tests on cubic metals, they gave up to 7% more in NiAl, and about twice as much in ReO₃.", "In our tests on 20 superconductors, λ in r²SCAN was typically 1.5 times the value inferred from experiment."], "caution": "Some of these results are doubtful; see the notes after them.", "values": {"resistivity_300K_microohm_cm": 93, "resistivity_rise_300K_percent_per_K": 0.43, "resistivity_77K_microohm_cm": 8.1, "resistivity_of_8nm_wire_along_best_of_three_axes_300K_microohm_cm": 120, "current_weighted_mean_free_path_300K_nm": 3.1, "drude_lifetime_300K_fs": 8.2, "electronic_thermal_conductivity_by_wiedemann_franz_300K_W_per_m_K": 7.9, "plasma_energy_eV": 2.5, "root_mean_square_fermi_speed_1e6_m_per_s": 0.28, "states_of_both_spins_at_fermi_level_per_eV_per_atom": 0.54, "electron_phonon_coupling_lambda": 0.65, "transport_electron_phonon_coupling": 0.65, "phonon_energy_below_which_half_of_the_transport_coupling_lies_meV": 32, "phonon_energy_below_which_half_of_the_resistivity_at_77K_lies_meV": 18}, "structure": {"cell": {"a": 8.181}, "sites": [["Pd", "8c", 0.25, 0.25, 0.25], ["P", "24g", 0, 0.1346, 0.3638]], "relaxed_in": "r²SCAN", "starting_structure": "a calculated one from the Materials Project"}, "ground_state": {"method": "r²SCAN", "program": "dft", "energy_above_hull_meV_per_atom": 81, "magnetic_order": "none"}, "notes_on_the_results": {"notes": ["The density of states is averaged over much less than 0.1 eV, and a mean over that range differs from it.", "In μΩ cm, the resistivity is 1207 times the transport coupling, λ_tr, over the square of the plasma energy in eV, times 0.86 for how fully 300 K excites the phonons, and times 0.88 for the rest: the current favours the states that scatter least, and the bands change within kT of the Fermi level. The rise with temperature and the value at 77 K are by Ziman's formula, which at 77 K lay 10 to 80% above the full Boltzmann equation in our tests.", "The mean free path isn't scaled to the converged plasma energy, and its convergence with the mesh for the Fermi surface wasn't checked. With an eighth of the points on the mesh for the Fermi surface, the resistivity comes out 1% higher, and the wire's differs by 1%. The density of states on the mesh for the Fermi surface is 5% above the converged one, so λ is probably about as much too high. The figure that is given for the states at the Fermi level is the converged one, and not the mesh's. The phonons' own mesh wasn't refined.", "The Fermi level lies on a narrow peak, where the density of states is 31% above its mean over about 0.2 eV either way. The smeared phonons don't feel that peak, and scattering would wash it out, so λ may be too high."]}, "run_times": {"this_property": ["r²SCAN single point, 2 runs (16 atoms): 5 s (32 k-points) and 8 s (7×7×7 k-mesh) on 4 vCPUs.", "r²SCAN relaxation (16 atoms, 6×6×6 k-mesh, 3 steps): 19 s on 4 vCPUs (Intel Xeon Platinum 8175M).", "r²SCAN DFPT electron–phonon coupling with its ground state, Boltzmann resistivity and Eliashberg equations (16 atoms, 4×4×4 k-mesh, 2×2×2 q-mesh, 12×12×12 fine k- and q-mesh): 14 min on 60 vCPUs (Intel Xeon).", "Together these used 14 vCPU-hours."]}}